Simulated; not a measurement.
{"formula": "Sr2CoIrO6", "space_group": "P-1", "property": "effective masses", "method": {"name": "r²SCAN+U without spin–orbit coupling or phonons, as the bare bands' conductivity masses, averaged over each edge's carriers at 300 K", "program": "The DFT code and BoltzTraP2 26.3.1"}, "notes": ["A carrier's mass is the harmonic mean over directions.", "The distance to the next band is the least at one k-point, among the states within 0.1 eV of the edge.", "Spin–orbit coupling on its heavy atoms can change the masses markedly.", "The moments are held in their order, which a real crystal may have lost at 300 K. Another order, even of nearly the same energy, can halve or double a heavy mass.", "These masses can depend strongly on the U, and with the same U two codes differed by a quarter in one of our tests. Real carriers in such a crystal may hop as small polarons, which are left out.", "The remaining notes are on the crystal's structure and ground state.", "With spin–orbit coupling a gap in r²SCAN+U is usually too narrow, so it needn't be nearer the real one than the gap without.", "The magnetic orders were compared without spin–orbit coupling, which is strong on Ir, and can change which is lowest.", "r²SCAN+U can choose the wrong magnetic order, or give one to a crystal that really has none."], "caution": "Some of these results are doubtful; see the notes after them.", "values": {"electron_mass_mₑ": 2.0, "electron_masses_by_direction_mₑ": {"at 17° from [11−1]": 1.3, "at 20° from [1−1−1]": 2.1, "at 15° from [1−11]": 3.3}, "electron_density_of_states_mass_mₑ": 1.8, "effective_density_of_conduction_states_at_300_K_per_cm3": 6.2e+19, "distance_to_the_next_conduction_band_of_its_spin_eV": 0.04, "hole_mass_mₑ": 3.6, "hole_masses_by_direction_mₑ": {"at 14° from [1−1−1]": 2.6, "at 16° from [11−1]": 3.4, "at 5° from [1−11]": 6.2}, "hole_density_of_states_mass_mₑ": 3.7, "effective_density_of_valence_states_at_300_K_per_cm3": 1.8e+20, "distance_to_the_next_valence_band_of_its_spin_eV": 0.0}, "structure": {"cell": {"a": 5.558, "b": 5.578, "c": 5.565, "alpha": 59.8, "beta": 61.1, "gamma": 60.28}, "sites": [["Sr", "2i", 0.253, 0.2493, 0.2485], ["Co", "1a", 0, 0, 0], ["Ir", "1h", 0.5, 0.5, 0.5], ["O", "2i", 0.1966, 0.7323, 0.3171], ["O", "2i", 0.285, 0.7167, 0.7659], ["O", "2i", 0.2963, 0.2211, 0.7736]], "relaxed_in": "r²SCAN+U (U = 2.3 eV on Co)", "starting_structure": "a calculated one, made by putting other elements into a structure from the Materials Project or the Crystallography Open Database and relaxing it with the learned potential PET-OMat"}, "ground_state": {"method": "r²SCAN+U", "program": "dft", "energy_above_hull_meV_per_atom": 0, "magnetic_order": "antiferromagnetic"}, "notes_on_the_results": {"notes": ["The gap of these bands, 0.65 eV, is well under HSE06's, 1.29, but HSE06 can overstate the gaps of such compounds, so either may be the nearer.", "The magnetic cell is twice as large as the crystal's primitive cell. That folds the bands, so the next band can be the same one, brought from another wavevector.", "The remaining notes are on the crystal's structure and ground state.", "The crystal has moments on Ir, which has no U, and in our tests on such compounds the gap in r²SCAN+U was typically a third of HSE06's."], "on_the_method": {"known_error": "We have no test on magnets or on bands as narrow as its holes', whose masses depend strongly on the functional and the U, and whose real carriers often hop as small polarons."}}, "run_times": {"this_property": ["r²SCAN+U single point with band energies, 5 runs (20 atoms, 224 k-points, spin-polarised): from 39 s (bands at 110 k-points) to 60 s (bands at 320 k-points) on 16 vCPUs (AMD EPYC), summing to 4.3 min.", "BoltzTraP2, band interpolation and Boltzmann transport (20 atoms, 16 bands, 638 irreducible k-points): 11 s on 4 vCPUs (AMD EPYC).", "Together these used 70 vCPU-minutes."]}}